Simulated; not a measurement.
{"formula": "Ba3Al2Bi4", "space_group": "C2/c", "property": "electric field gradients and quadrupole couplings", "method": {"name": "r²SCAN+rVV10", "program": "dft", "known_error": "In our tests on 74 crystals, 83 quadrupole couplings of various elements lay typically 10% from the measured ones, and within 25% four times in five, though small ones can be far off."}, "notes": ["The gradients are for atoms at rest. Vzz is the tensor's principal value of largest size. A coupling is the size of eQVzz/h, for the isotope's tabulated quadrupole moment Q (Stone, IAEA, INDC(NDS)-0833, 2021, and for Bi arXiv:2503.19488). A site's number counts its element's sites in the structure's order. The gradients are calculated with harder PAW data than usual, which can change the gradients at elements other than Bi by about a tenth.", "Spin–orbit coupling is left out, which can move the gradients at and beside Bi. In our tests it moved some heavy elements' by next to nothing, and Bi's in Bi₂Se₃ by over half.", "The remaining notes are on the crystal's structure and ground state.", "The ground state's two gaps alone don't show whether spin–orbit coupling has inverted the bands.", "Without spin–orbit coupling, the gap in r²SCAN+rVV10 of a compound of Pb, Bi or Po can be far wider than the real one, as it is in PbTe and Bi₂Te₃.", "With spin–orbit coupling a gap in r²SCAN+rVV10 is usually too narrow, unless the bands are inverted, so it needn't be nearer the real one than the gap without."], "caution": "Some of these results are doubtful; see the notes after them.", "values": {"sites": {"Ba1": {"Vzz_1e21_V_per_m2": -3.42, "asymmetry": 0.08, "isotope": "137Ba", "quadrupole_coupling_size_MHz": 19.5, "highest_NQR_line_MHz": 9.76}, "Ba2": {"Vzz_1e21_V_per_m2": 3.92, "asymmetry": 0.79, "isotope": "137Ba", "quadrupole_coupling_size_MHz": 22.4, "highest_NQR_line_MHz": 12.3}, "Al": {"Vzz_1e21_V_per_m2": -0.25, "asymmetry": 0.83, "isotope": "27Al", "quadrupole_coupling_size_MHz": 0.901, "highest_NQR_line_MHz": 0.245}, "Bi1": {"Vzz_1e21_V_per_m2": -32.6, "asymmetry": 0.26, "Vzz_axis": "at 87° to its shortest bond (to Al)", "isotope": "209Bi", "quadrupole_coupling_size_MHz": 333, "highest_NQR_line_MHz": 55.2}, "Bi2": {"Vzz_1e21_V_per_m2": -39.9, "asymmetry": 0.91, "Vzz_axis": "at 89° to its shortest bond (to Al)", "isotope": "209Bi", "quadrupole_coupling_size_MHz": 407, "highest_NQR_line_MHz": 63.1}}}, "structure": {"cell": {"a": 15.232, "b": 11.763, "c": 7.589, "beta": 90.78}, "sites": [["Ba", "4e", 0, 0.0995, 0.25], ["Ba", "8f", 0.125, 0.3744, 0.5438], ["Al", "8f", 0.2057, 0.1227, 0.9296], ["Bi", "8f", 0.1155, 0.3228, 0.029], ["Bi", "8f", 0.1589, 0.0838, 0.5816]], "relaxed_in": "r²SCAN+rVV10", "starting_structure": "a guess, made by putting other elements into a known structure and scaling its cell"}, "ground_state": {"method": "r²SCAN+rVV10", "program": "dft", "energy_above_hull_meV_per_atom": 30, "magnetic_order": "none"}, "notes_on_the_results": {"notes": ["By Löwdin's projections, Bi1's p orbital along the axis of Vzz holds 1.42 electrons, and the two across it 1.20 each on average; Bi2's p orbital along the axis of Vzz holds 1.40 electrons, and the two across it 1.18 each on average. These counts move charge from anions to cations, so they compare only between sites with like neighbours, and to about 0.03 electron. In our tests such counts followed large changes of a gradient, but not always those of about 10%.", "Where the asymmetry is near 1, Vzz's sign and axis say little."]}, "run_times": {"this_property": ["r²SCAN+rVV10 single point with electric field gradients (18 atoms, 72 k-points, 800 eV cutoff): 49 s on 16 vCPUs (AMD EPYC).", "r²SCAN+rVV10 single point (18 atoms, 72 k-points): 20 s on 16 vCPUs (AMD EPYC).", "Together these used 18 vCPU-minutes."]}}